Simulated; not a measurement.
{"formula": "Y5Mn2Te2", "space_group": "Cmcm", "property": "magnetic ground state among collinear orders", "method": {"name": "r²SCAN+rVV10", "program": "dft", "known_error": "On metals of V to Ni other than oxides and halides in our tests, it told rightly whether a magnet has a net moment or is an antiferromagnet in 82 of 96, made strong magnets' net moments 14% too large on average, and gave moments to 13 of 22 that have no magnetic order. Its competing phases and elements may have used any of our builds. Put on one zero, their energies agreed within 0.13 meV per atom in nine of ten, but about one magnetic run in fifty ended in another state."}, "notes": ["The moments are spins alone, and a site's is that within a sphere whose radius is about 0.4 of its atom's shortest bond.", "A label such as Y1 counts that element's sites, in the structure's order.", "The values with spin–orbit coupling rest on a further run, with no atom moved and the spins started along c. All the others leave it out.", "Plain r²SCAN's moments in the antiferromagnetic metals that we tested were about right where the measured ones are large, but 1 to 2 μB too high where those are about 2 μB or less. Plain r²SCAN also gives moments, small or large, to many metals that have no magnetic order."], "caution": "Some of these results are doubtful; see the notes after them.", "structure": {"cell": {"a": 3.92, "b": 15.529, "c": 15.565}, "sites": [["Y", "4c", 0, 0.1066, 0.25], ["Y", "8f", 0, 0.247, 0.6178], ["Y", "8f", 0, 0.4661, 0.1115], ["Mn", "4c", 0, 0.3166, 0.25], ["Mn", "4c", 0, 0.9105, 0.25], ["Te", "8f", 0, 0.1154, 0.0376]], "relaxed_in": "r²SCAN+rVV10", "starting_structure": "a calculated one from the Open Quantum Materials Database"}, "values": {"magnetic_order": "antiferromagnetic", "kind_of_order_is_decided_in_this_method": true, "net_moment_μB_per_formula_unit": 0.0, "site_moments_μB": {"Y1": [0.17, -0.17], "Y2": [0.21, -0.21, 0.11, -0.11], "Y3": [0.15, -0.15, 0.03, -0.03], "Mn1": [3.5, -3.5], "Mn2": [3.53, -3.53]}, "with_spin_orbit": {"sizes_of_spin_moments_μB": {"Y": {"from": 0.03, "to": 0.21}, "Mn": 3.51}}, "without_it_on_the_same_k_points": {"sizes_of_spin_moments_μB": {"Y": {"from": 0.03, "to": 0.21}, "Mn": 3.51}}, "list_of_orders": [{"order": "the ground state's order (spins opposed in all of the Mn1–Mn2 pairs at 2.44 Å, none at 6.24 Å and half of the Mn2–Mn2 pairs at 8.36 Å)", "energy_meV_per_magnetic_atom": -36}, {"order": "spins opposed in all of the Mn1–Mn2 pairs at 2.44 Å, none at 6.24 Å and none of the Mn2–Mn2 pairs at 8.36 Å", "energy_meV_per_magnetic_atom": -22}, {"order": "spins opposed in all of the Mn1–Mn2 pairs at 2.44 Å, all at 6.24 Å and half of the Mn2–Mn2 pairs at 8.36 Å", "energy_meV_per_magnetic_atom": -19.8}, {"order": "spins opposed in all of the Mn1–Mn2 pairs at 2.44 Å, all at 6.24 Å and none of the Mn2–Mn2 pairs at 8.36 Å", "energy_meV_per_magnetic_atom": 0}]}, "ground_state": {"method": "r²SCAN+rVV10", "program": "dft", "energy_above_hull_meV_per_atom": 15}, "notes_on_the_results": {"notes": ["By their coarse meshes of k-points, the list's energies can be several meV off.", "The crystal's relaxation moved far from the starting structure.", "Spins are opposed in all of the Mn1–Mn2 pairs at 2.44 Å. The pairs that Te bridges at over 140° are Y–Te–Y at 6.13 Å (142°), all opposed.", "This is the lowest state found from 20 collinear starts. The list's distances and energies, per Mn, are from rougher runs with fewer k-points, on the structure relaxed from parallel spins. With the two compared states relaxed and with the full k-points, this state lies 45 meV per Mn below the state that parallel spins led to. Some spins of a parallel start turned over by themselves, so there is no relaxed parallel state to compare with. The list leaves out further states, from −13.9 up.", "In its magnetic order, a distortion shifts atoms by up to 0.01 Å, which is averaged out in the structure that is given."]}}